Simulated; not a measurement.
{"formula": "HfP2O7", "space_group": "Pnnm", "property": "Bader charges", "method": {"name": "r²SCAN, with Bader's analysis of the density", "program": "our DFT code", "known_error": "In our tests on over 100 crystals, our DFT code's and VASP's mean charges of an element differed by 0.01 e in the median, and by about 0.3 e at most, in perchlorates, where our DFT code's match a calculation with all the electrons."}, "notes": ["Sites are numbered by element in the order of the structure's list, and are given only where an element's atoms differ by 0.05 e or more.", "A Bader charge is not an oxidation state: in a salt it's usually smaller, and in an alloy it also counts how the atoms share the space.", "Our own script averages the atoms' charges, and gives any maximum of the density on a bond between two like atoms of a non-metal or metalloid to those atoms.", "The values leave out spin–orbit coupling.", "The remaining notes are on the crystal's structure and ground state.", "The gap in r²SCAN is typically 20 to 30% too narrow, by our tests."], "caution": "The crystal's structure or ground state is in some doubt; see the notes after the results.", "values": {"mean_charges_e": {"Hf": 2.89, "P": 3.95, "O": -1.54}, "charges_of_unlike_sites_e": {"O1": -1.63, "O2": -1.53, "O3": -1.53}, "mean_basin_volumes_Å3": {"Hf": 9.8, "P": 2.7, "O": 17.4}}, "structure": {"cell": {"a": 6.773, "b": 8.443, "c": 5.412}, "sites": [["Hf", "2a", 0, 0, 0], ["P", "4g", 0.1895, 0.3927, 0], ["O", "2c", 0, 0.5, 0], ["O", "4g", 0.1194, 0.223, 0], ["O", "8h", 0.1971, 0.9326, 0.268]], "relaxed_in": "r²SCAN", "starting_structure": "a guess, made by putting other elements into another crystal's structure, and relaxing or resizing it with learned potentials"}, "ground_state": {"method": "r²SCAN", "program": "our DFT code", "energy_above_hull_meV_per_atom": 20, "magnetic_order": "none"}, "notes_on_the_results": {"notes": ["The basins leave out 11% of the cell, where the density is under 0.001 electrons per bohr³.", "The remaining notes are on the crystal's structure and ground state.", "The crystal lies 20 meV per atom above another structure of this formula, one from the Materials Project in space group P2_1/c."]}, "run_times": {"this_property": ["Our DFT code, r²SCAN single point with Bader charges (20 atoms, 120 k-points): 34 s on 4 vCPUs (AMD EPYC)."]}}